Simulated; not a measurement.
{"formula": "C8H10Br2Cl4N6O2Pd", "space_group": "P-1", "property": "band gap", "method": {"name": "HSE06, without phonons or spin–orbit coupling, but for the values that name the coupling", "program": "dft", "known_error": ""}, "notes": ["If this gap lies between the filled and the empty d levels of Pd, excitations within that shell can absorb light far below it.", "HSE06's band edges were sought on its k-mesh, at points where the ground state's bands lie at or near their edges, and where its own levels pointed to a narrower gap. So a place that symmetry doesn't fix is usually taken from those bands, and is only rough.", "Coordinates of k are in the reciprocal axes of the conventional cell."], "values": {"band_gap_eV": 3.36, "gap_type": "indirect", "valence_top_at": "zone-boundary point k = (0.5, 0, 0)", "conduction_bottom_at": "near k = (0.27, 0.51, −0.01)", "least_direct_gap_eV": 3.41, "least_direct_gap_at": "zone-boundary point k = (0.5, 0, 0)", "band_gap_with_spin_orbit_eV": 3.31}, "structure": {"cell": {"a": 6.428, "b": 8.611, "c": 9.075, "alpha": 70.93, "beta": 71.42, "gamma": 70.11}, "sites": [["Pd", "1a", 0, 0, 0], ["C", "2i", 0.2457, 0.0559, 0.3965], ["C", "2i", 0.2484, 0.3365, 0.2168], ["C", "2i", 0.266, 0.3919, 0.3423], ["C", "2i", 0.2689, 0.2802, 0.4881], ["O", "2i", 0.2412, 0.9102, 0.4184], ["N", "2i", 0.2366, 0.4335, 0.0722], ["N", "2i", 0.2437, 0.1725, 0.2501], ["N", "2i", 0.2559, 0.1201, 0.5139], ["H", "2i", 0.2312, 0.3822, 0.9876], ["H", "2i", 0.2396, 0.1282, 0.1597], ["H", "2i", 0.2467, 0.0394, 0.6262], ["H", "2i", 0.2389, 0.5576, 0.0411], ["H", "2i", 0.2827, 0.3121, 0.5899], ["Br", "2i", 0.2932, 0.6119, 0.3072], ["Cl", "2i", 0.21, 0.8141, 0.8387], ["Cl", "2i", 0.2697, 0.154, 0.8872]], "relaxed_in": "r²SCAN+rVV10", "starting_structure": "a measured one from the Crystallography Open Database"}, "ground_state": {"method": "r²SCAN+rVV10", "program": "dft", "energy_above_hull_meV_per_atom": 129, "band_gap_eV": 2.2, "magnetic_order": "none"}, "notes_on_the_results": {"notes": ["The gap with spin–orbit coupling is HSE06's, less the 0.05 eV that the coupling takes from the gap in r²SCAN on this structure."]}, "run_times": {"this_property": ["HSE06 single point with band energies (33 atoms, 24 k-points, bands at 7 k-points): 47 s on 32 vCPUs (Intel Xeon).", "r²SCAN single point, 2 runs (33 atoms): 8 s (24 k-points) and 19 s (100 k-points) on 16 vCPUs (Intel Xeon).", "r²SCAN single point with band energies, 3 runs (33 atoms, 24 k-points): from 19 s (bands at 117 k-points) to 26 s (bands at 30 k-points) on 16 vCPUs (Intel Xeon), summing to 70 s.", "r²SCAN+SOC single point with band energies (33 atoms, 24 k-points, with a search for the band edges over many further k-points): 12 s on 16 vCPUs (AMD EPYC).", "Together these used 54 vCPU-minutes.", "Of these, the runs added for a study of the band edges with spin–orbit coupling (methods run: r²SCAN, r²SCAN+SOC) used 29 vCPU-minutes.", "A calculation may also rest on runs that weren't added for it."]}}